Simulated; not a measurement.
{"formula": "NdAgSn", "space_group": "P6_3mc", "property": "optical response and colour of a metal", "method": {"name": "r²SCAN", "program": "our DFT code", "known_error": "In our tests on 21 metals, its reflectance near 633 nm missed the measured one by 4 percentage points in the median, but by 19 to 28 in copper, TiN and AuAl₂, and in an earlier test by 38 in VN."}, "notes": ["The spectrum is that of independent particles, without local fields or spin–orbit coupling. The free electrons' damping isn't calculated, but taken as 0.1 eV. The transitions between bands are smeared by 0.1 eV, and their lifetimes, which would smooth peaks and dips, are left out.", "A reflectance is a flat surface's at normal incidence, and the colour is that of its mirror reflection in daylight. They and ε are means over polarisations. The film is free-standing and has that mean ε, and the sunlight is AM1.5G. The sphere is far smaller than the wavelength, and a value for a range is a mean over photon energy.", "r²SCAN puts the filled d bands of Ag too high, so any transitions from them begin too low, in a true metal by some tenths of an eV. The 4f electrons of Nd are held in the core, so every transition from or to them is missing.", "The lowest plasmon is taken as the first energy at which ε₁ rises through zero with an ε₂ under 2, or under 5 if that zero is sharp. The strongest peak of energy loss can lie far higher. Over 8 eV ε₁ often grazes zero, so the plasmon can be many eV wide, and another zero could have counted. Its energy hasn't been tested against measurement.", "The remaining notes are on the crystal's structure and ground state.", "Nd is calculated as trivalent, with its 4f electrons held in the core, so their moment and levels are left out. Its PAW file is pslibrary's, regenerated with an added f projector that was set by agreement with VASP.", "The ground state's values with spin–orbit coupling are our DFT code's without it, plus the changes that VASP finds in r²SCAN, since our DFT code can't add it with our PAW files that hold 4f electrons in the core."], "structure": {"cell": {"a": 4.78, "c": 7.69}, "sites": [["Nd", "2a", 0, 0, 0], ["Ag", "2b", "1/3", "2/3", 0.1952], ["Sn", "2b", "1/3", "2/3", 0.7799]], "relaxed_in": "r²SCAN", "starting_structure": "a calculated one from the Materials Project"}, "values": {"unscreened_plasma_energy_of_free_electrons_eV": 1.61, "least_unscreened_plasma_energy_over_polarisations_eV": 1.11, "polarisation_of_plasmon_and_onset": "across c", "lowest_plasmon_eV": 12.62, "interband_onset_eV": null, "reflectance_percent": {"450 nm": 45, "550 nm": 53, "633 nm": 56, "650 nm": 57}, "permittivity_at_633_nm": {"ε1": 2.3, "ε2": 28}, "interband_ε2": {"0.5 eV": 2.3, "0.75 eV": 13, "1 eV": 18, "1.25 eV": 17, "1.5 eV": 18, "2 eV": 26, "3 eV": 13, "5 eV": 7.6}, "colour_CIELAB": {"L*": 78, "a*": 0, "b*": 7, "C*": 7}, "sunlight_absorbed_by_an_opaque_piece_percent": 49, "daylight_through_a_10_nm_film_percent": 22, "width_of_hyperbolic_range_eV": 0.0, "absorption_of_a_small_sphere_in_water_um2_per_um3": {"400 to 700 nm": 14, "700 to 1350 nm": 2.8}, "mean_interband_ε2_from_800_to_2500_nm": 15}, "ground_state": {"method": "r²SCAN", "program": "our DFT code", "energy_above_hull_meV_per_atom": 0, "magnetic_order_without_4f_moments": "none"}, "notes_on_the_results": {"notes": ["The free electrons' plasma energy is 1.61 eV (1.8 across c and 1.1 along c). The plasmon is given for light polarised across c, where the crystal conducts best. That polarisation's ε₁ first rises through zero at 0.33 eV, but with an ε₂ of 11 that is too damped to count as a plasmon. The lowest zero that is sharp, or has little loss, is the plasmon at 12.62 eV. By axis, the lowest plasmons are: none under 8 eV (a zero at 0.33 eV is too damped) across c and 6.86 eV (a zero at 0.19 eV is too damped) along c.", "Up to 8 eV, the mean ε₂ of the transitions between bands has a local peak of 35 at 1.8 eV. For light polarised across c, the ε₂ of the transitions between bands is already over 1 at 0.3 eV, the lowest energy that is looked at, so no onset is given. A clear window, in which it stays under 1 just above the plasmon, is looked for only where the plasmon lies under 5 eV.", "At 633 nm, by axis, ε is 3.4 + 21i across c and −0.07 + 43i along c. Depending on the polarisation, it reflects 52% across c and 65% along c, a contrast of 13 points.", "The absorption of a small sphere of it in water has no strong, clear peak between 0.5 and 5 eV, but rises to 78 μm² per μm³ by 5 eV. The sphere's plasmon needs ε₁ near −3.5 and a small ε₂.", "From 1.96 eV to 3.48 eV, ε₁ is negative for one polarisation and positive for another, and that is the widest of several such stretches. But to count as hyperbolic it has to be larger in size than ε₂ in both, and no such range is 0.05 eV wide. Within that stretch it comes nearest at 2.15 eV, where ε is 4.9 + 18i across c and −8.2 + 29i along c."]}, "run_times": {"this_property": ["Our DFT code, r²SCAN single point with independent-particle optics (6 atoms, 486 k-points, 53 empty bands): 8.1 min on 4 vCPUs (AMD EPYC)."]}}